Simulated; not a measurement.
{"formula": "Yb2ScNbO6", "space_group": "Fm-3m", "property": "band gap under pressure", "method": {"name": "r²SCAN, from cells of slightly less and more volume with the shape and atoms relaxed, at 0 K", "program": "dft", "known_error": "In our tests of r²SCAN on nine mostly stiff crystals without moments, the gap's dE/d ln V was on average 1.0 eV from the measured one and its dE/dP 7 meV per GPa, though a soft crystal's error per GPa can be many times that."}, "notes": ["The remaining notes are on the crystal's structure and ground state.", "r²SCAN binds trivalent Yb too weakly, by about 0.6 eV for each Yb atom beyond its usual error, and divalent YbCl₂ by 0.4, in our tests against measurement.", "r²SCAN puts ytterbium's filled 4f states too high, so the real gap may be much wider than r²SCAN's.", "With spin–orbit coupling a gap in r²SCAN is usually too narrow, so it needn't be nearer the real one than the gap without."], "caution": "Some of these results are doubtful; see the notes after them.", "values": {"gap_slope_with_pressure_meV_per_GPa": -1.5, "gap_slope_with_log_volume_eV": 0.27, "least_direct_gap_slope_with_log_volume_eV": 0.27, "hydrostatic_bulk_modulus_GPa": 175}, "structure": {"cell": {"a": 8.001}, "sites": [["Yb", "8c", 0.25, 0.25, 0.25], ["Sc", "4a", 0, 0, 0], ["Nb", "4b", 0.5, 0.5, 0.5], ["O", "24e", 0.2543, 0, 0]], "relaxed_in": "r²SCAN", "starting_structure": "a calculated one from the Alexandria database"}, "ground_state": {"method": "r²SCAN", "program": "dft", "energy_above_hull_meV_per_atom": 218, "band_gap_eV": 0.17, "band_gap_with_spin_orbit_eV": 0.0, "magnetic_order": "none"}, "notes_on_the_results": {"notes": ["With 1% less and more volume (steps of 0.01 in ln V), and the shape and atoms relaxed, the pressure changes by +1.79 and −1.71 GPa, which is a bulk modulus of 175 GPa.", "The r²SCAN gap changes by −3 meV when squeezed and by +3 meV when stretched, so dE/d ln V is 0.27 eV and dE/dP is −1.5 meV per GPa.", "The gap stays direct, so the least direct gap has nearly the same slope.", "Its elastic constants didn't settle whether the structure is mechanically stable, and these results are for it with its symmetry kept.", "A slope of under 1 eV in the volume is within the method's error, so even its sign is unsure.", "Spin–orbit coupling closes the gap in r²SCAN, so these values, which leave it out, may be far off.", "The remaining notes are on the crystal's structure and ground state.", "Another structure of this formula, one built by analogy with a form of Ca₂ScNbO₆, in space group P2_1/c, lies 197 meV per atom below the crystal.", "Spin–orbit coupling takes the ground state's density of states at the Fermi level from 0.00 to 2.30 per eV per atom."]}, "run_times": {"this_property": ["r²SCAN relaxation in a fixed cell, 3 runs (10 atoms, 7×7×7 k-mesh): from 6 s (1 step) to 9 s (3 steps) on 4 vCPUs (AMD EPYC), summing to 22 s.", "r²SCAN single point with band energies, 2 runs (10 atoms, 6×6×6 k-mesh, bands at 45 k-points): 5 to 6 s each on 4 vCPUs (AMD EPYC).", "Together these used 2.2 vCPU-minutes."]}}